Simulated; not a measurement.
{"formula": "Sc4GeSe3", "space_group": "Cmmm", "property": "band gap", "method": {"name": "HSE06, without phonons or spin–orbit coupling", "program": "dft", "known_error": "In our tests HSE06 closed several narrow gaps, of up to 0.3 eV, and an optical one of 0.75 eV. A zero can also be false where the real crystal has a lower symmetry."}, "notes": ["The calculation keeps the crystal's symmetry, so it could miss a gap that needs orbitals or charges to order, or atoms to pair."], "structure": {"cell": {"a": 7.773, "b": 10.978, "c": 3.868}, "sites": [["Sc", "4g", 0.2623, 0, 0], ["Sc", "4j", 0, 0.2583, 0.5], ["Ge", "2c", 0.5, 0, 0.5], ["Se", "2d", 0, 0, 0.5], ["Se", "4e", 0.25, 0.25, 0]], "relaxed_in": "r²SCAN", "starting_structure": "a calculated one from the Alexandria database"}, "values": {"band_gap_eV": 0.0}, "ground_state": {"method": "r²SCAN", "program": "dft", "energy_above_hull_meV_per_atom": 1, "band_gap_eV": 0.0, "magnetic_order": "none"}, "run_times": {"this_property": ["HSE06 single point with band energies (8 atoms, 96 k-points, bands at 3 k-points): 78 s on 16 vCPUs (AMD EPYC)."]}}